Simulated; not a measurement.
{"formula": "SrLa2Fe3O9", "space_group": "P2_1/c", "property": "band gap", "method": {"name": "HSE06, without phonons or spin–orbit coupling", "program": "dft", "known_error": "In our tests HSE06 and r²SCAN disagreed on which magnets are half-metals, as on Co₂MnSi and Co₂FeSi, and we have no test of one spin's gap against measurement."}, "notes": ["HSE06 exaggerates a metal's splitting of the spins, and can make a half-metal of one that really has no such gap, or no moments.", "The calculation keeps the crystal's symmetry, so it could miss a gap that needs orbitals or charges to order, or atoms to pair.", "The remaining notes are on the crystal's structure and ground state.", "r²SCAN+U can choose the wrong magnetic order, or give one to a crystal that really has none."], "caution": "The crystal's structure or ground state is in some doubt; see the notes after the results.", "structure": {"cell": {"a": 13.587, "b": 5.51, "c": 9.561, "beta": 90.3}, "sites": [["Sr", "4e", 0.2488, 0.0131, 0.9979], ["La", "4e", 0.0849, 0.5152, 0.1641], ["La", "4e", 0.4179, 0.5199, 0.8303], ["Fe", "2a", 0, 0, 0], ["Fe", "2b", 0.5, 0, 0], ["Fe", "4e", 0.1689, 0.0001, 0.3329], ["Fe", "4e", 0.3306, 0.0026, 0.6658], ["O", "4e", 0.0602, -0.0091, 0.1874], ["O", "4e", 0.0854, 0.2269, 0.4444], ["O", "4e", 0.0961, 0.7359, 0.4322], ["O", "4e", 0.2306, 0.23, 0.7332], ["O", "4e", 0.2445, 0.7354, 0.7233], ["O", "4e", 0.2733, 0.0035, 0.4768], ["O", "4e", 0.4011, -0.007, 0.8494], ["O", "4e", 0.423, 0.2295, 0.1124], ["O", "4e", 0.4362, 0.7281, 0.0971]], "relaxed_in": "r²SCAN+U (U = 2.5 eV on Fe)", "starting_structure": "a calculated one from the Materials Project"}, "values": {"band_gap_eV": 0.0, "gap_of_one_spin_eV": 3.19, "sizes_of_the_largest_moments_within_atomic_spheres_μB": {"Fe": 3.94, "O": 0.1}}, "ground_state": {"method": "r²SCAN+U", "program": "dft", "energy_above_hull_meV_per_atom": 7, "band_gap_eV": 0.0, "magnetic_order": "ferrimagnetic", "kind_of_order_is_decided_in_this_method": false}, "notes_on_the_results": {"notes": ["It is a half-metal in HSE06: the minority spin has a gap of 3.19 eV, with the Fermi level about 1.0 eV above the gap's lower edge.", "In r²SCAN+U it is a half-metal too.", "The remaining notes are on the crystal's structure and ground state.", "The magnetic order is undecided, since the lowest states are too close to rank with confidence.", "In its magnetic order, a distortion shifts atoms by up to 0.04 Å, which is averaged out in the structure that is given.", "The ground state's Fermi level lies about 0.4 eV below a gap of about 1.2 eV, with 4 holes between them for every 60 atoms.", "The crystal comes out as a metal with its U, which suits insulators: a U favours moments, and an order of charges or orbitals that would open a gap can be missed."]}, "run_times": {"this_property": ["HSE06 single point with band energies, 2 runs (60 atoms, 8 k-points, bands at 11 k-points, spin-polarised): 6.7 to 10 min each on 32 vCPUs (Intel Xeon).", "PBEsol+U single point, 2 runs (60 atoms, 4 k-points, spin-polarised): 46 to 48 s each on 4 vCPUs (Intel Xeon).", "PBEsol+U search for the lowest filling of the orbitals (60 atoms, 4 k-points, spin-polarised, light settings): 99 s on 4 vCPUs (Intel Xeon).", "Together these used 9.4 vCPU-hours."]}}